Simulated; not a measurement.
{"formula": "SrCu2(BO3)2", "space_group": "I-42m", "property": "electronic permittivity and Born charges", "method": {"name": "HSE06 perturbation theory, with the ions held, on the structure from r²SCAN, in its magnetic order and averaged over that order's domains", "program": "dft", "known_error": "In our tests of HSE06 on 15 magnetic insulators, beside four in which it gave no value or didn't finish, the electronic permittivity was typically 6% from the measured one, and no crystal's mean error was much over 10%, except in two compounds of Eu, whose values were 20 and 51% too high."}, "notes": ["The indices and the reflectance, at normal incidence, hold well below the gap and above the vibrations, and the polarisability is by Clausius and Mossotti's relation. A single permittivity is a mean over directions, and the single index and the reflectance follow from the mean electronic permittivity. The principal indices are listed lowest first, and the birefringence is their spread.", "Tensors have x along a and y in the plane of a and b, and a Born tensor is that of the atom at its site's listed position, with a row for each direction of the field. An element's sites are numbered in the structure's order.", "The structure's stability wasn't tested in HSE06.", "The remaining notes are on the crystal's structure and ground state.", "A non-collinear magnetic order, of which none was calculated, may be lower.", "r²SCAN can choose the wrong magnetic order, or give one to a crystal that really has none."], "caution": "The crystal's structure or ground state is in some doubt; see the notes after the results.", "structure": {"cell": {"a": 8.999, "c": 6.68}, "sites": [["Sr", "4c", 0, 0.5, 0], ["Cu", "8i", 0.1148, 0.1148, 0.2232], ["B", "8i", 0.2042, 0.2042, 0.7582], ["O", "8i", 0.0982, 0.0982, 0.7872], ["O", "16j", 0.1462, 0.328, 0.2447]], "relaxed_in": "r²SCAN", "starting_structure": "a calculated one from the Materials Project"}, "values": {"electronic_permittivity": 3.02, "refractive_index": 1.74, "principal_refractive_indices": [1.577, 1.815, 1.815], "birefringence": 0.238, "reflectance_below_the_gap": 0.073, "electronic_polarisability_Å3_per_formula_unit": 13.0, "electronic_permittivity_tensor": [[3.29, 0, 0], [0, 3.29, 0], [0, 0, 2.49]], "born_charges_e": [{"site": "Sr", "mean": 2.64, "tensor": [[2.61, 0, 0], [0, 2.69, 0], [0, 0, 2.63]]}, {"site": "Cu", "mean": 1.75, "tensor": [[2.14, 0.34, 0.1], [0.34, 2.14, 0.1], [0.1, 0.1, 0.97]]}, {"site": "B", "mean": 1.99, "tensor": [[2.63, 0.73, -0.3], [0.73, 2.63, -0.3], [-0.27, -0.27, 0.72]]}, {"site": "O1", "mean": -1.73, "tensor": [[-2.15, -0.69, 0.13], [-0.69, -2.15, 0.13], [0.12, 0.12, -0.89]]}, {"site": "O2", "mean": -1.67, "tensor": [[-2.14, 0.06, -0.13], [0.18, -1.81, -0.06], [-0.11, -0.06, -1.05]]}]}, "ground_state": {"method": "r²SCAN", "program": "dft", "energy_above_hull_meV_per_atom": 35, "magnetic_order": "antiferromagnetic"}, "notes_on_the_results": {"notes": ["The remaining notes are on the crystal's structure and ground state.", "The crystal's relaxation began in space group I4cm with 22 atoms in the primitive cell, and didn't keep that symmetry.", "Without a U, the gap in r²SCAN of a compound with moments on an open d shell can be several times too narrow."]}, "run_times": {"this_property": ["HSE06 single point (44 atoms, 9 k-points, spin-polarised): 76 s on 16 vCPUs (AMD EPYC).", "HSE06 DFPT permittivity and Born charges with their ground state (44 atoms, 9 k-points, further k-points of its own for the field's response, spin-polarised): 7.1 min on 32 vCPUs (AMD EPYC).", "Together these used 4.1 vCPU-hours."]}}